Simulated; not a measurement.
{"formula": "B4CO4", "space_group": "I-4", "property": "band gap", "method": {"name": "HSE06, without phonons or spin–orbit coupling, but for the values that name the coupling", "program": "dft"}, "notes": ["Coordinates of k are in the reciprocal axes of the conventional cell."], "structure": {"cell": {"a": 5.7, "c": 3.69}, "sites": [["B", "8g", 0.1027, 0.1958, 0.2498], ["C", "2a", 0, 0, 0], ["O", "8g", 0.1113, 0.7163, 0.4609]], "relaxed_in": "r²SCAN", "starting_structure": "a calculated one from the Open Quantum Materials Database"}, "values": {"band_gap_eV": 7.04, "gap_type": "indirect", "valence_top_at": "Γ", "conduction_bottom_at": "zone-boundary point k = (0.5, 0.5, 0)", "least_direct_gap_eV": 7.35, "least_direct_gap_at": "zone-boundary point k = (0.5, 0.5, 0)", "band_gap_with_spin_orbit_eV": 7.04}, "ground_state": {"method": "r²SCAN", "program": "dft", "energy_above_hull_meV_per_atom": 77, "band_gap_eV": 6.12, "magnetic_order": "none"}, "notes_on_the_results": {"notes": ["Spin–orbit coupling doesn't change the gap in r²SCAN on this structure, and so is taken not to change HSE06's."], "on_the_method": {"known_error": "In our tests on 19 crystals other than halides to which it gave over 6 eV, HSE06 missed the measured gap, mostly an edge of absorption, by 0.65 eV on average, and was usually too narrow."}}, "run_times": {"this_property": ["HSE06 single point with band energies (9 atoms, 5×5×5 k-mesh, bands at 4 k-points): 9 s on 16 vCPUs (Intel Xeon).", "r²SCAN+SOC single point with band energies (9 atoms, 160 k-points, with a search for the band edges over many further k-points): 14 s on 16 vCPUs (Intel Xeon).", "Together these used 6.1 vCPU-minutes.", "Of these, the runs added for a study of the band edges with spin–orbit coupling (methods run: r²SCAN+SOC) used 3.7 vCPU-minutes.", "A calculation may also rest on runs that weren't added for it."]}}